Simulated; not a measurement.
{"formula": "C18H12Br2F4N2", "space_group": "P-1", "property": "effective masses", "method": {"name": "r²SCAN+rVV10 without spin–orbit coupling or phonons, as the bare bands' conductivity masses, averaged over each edge's carriers at 300 K", "program": "The DFT code and BoltzTraP2 26.3.1", "known_error": "We have no test on crystals of molecules or on bands as narrow as its electrons', whose masses depend strongly on the functional, and whose real carriers often hop as small polarons."}, "notes": ["A carrier's mass is the harmonic mean over directions.", "The distance to the next band is the least at one k-point, among the states within 0.1 eV of the edge.", "Coordinates of k are in the reciprocal axes of the conventional cell.", "The remaining notes are on the crystal's structure and ground state.", "In a crystal of molecules, the gap in r²SCAN+rVV10 was typically 35 to 45% narrower than by G₀W₀ in our tests."], "structure": {"cell": {"a": 6.756, "b": 7.284, "c": 9.07, "alpha": 82.94, "beta": 84.81, "gamma": 76.29}, "sites": [["C", "2i", 0.0206, 0.3434, 0.105], ["C", "2i", 0.0814, 0.4787, 0.8571], ["C", "2i", 0.1036, 0.3198, 0.9609], ["C", "2i", 0.1939, 0.7609, 0.3948], ["C", "2i", 0.3102, 0.6005, 0.3105], ["C", "2i", 0.3655, 0.4144, 0.3768], ["C", "2i", 0.366, 0.6332, 0.1596], ["C", "2i", 0.474, 0.2739, 0.2907], ["C", "2i", 0.4718, 0.4836, 0.0807], ["H", "2i", 0.0414, 0.8154, 0.3539], ["H", "2i", 0.1781, 0.7173, 0.5137], ["H", "2i", 0.2693, 0.8798, 0.3771], ["H", "2i", 0.3272, 0.3787, 0.4937], ["H", "2i", 0.3268, 0.775, 0.1025], ["H", "2i", 0.5211, 0.1281, 0.3409], ["N", "2i", 0.4728, 0.6954, 0.8534], ["Br", "2i", 0.2456, 0.0799, 0.9106], ["F", "2i", 0.0392, 0.1961, 0.2097], ["F", "2i", 0.1582, 0.4623, 0.7172]], "relaxed_in": "r²SCAN+rVV10", "starting_structure": "a measured one from the Crystallography Open Database"}, "values": {"electron_mass_mₑ": 3.1, "electron_masses_by_direction_mₑ": {"at 13° from the normal to the ab plane": 1.5, "at 11° from a": 3.9, "normal to the ac plane": 46}, "electron_density_of_states_mass_mₑ": 4.7, "effective_density_of_conduction_states_at_300_K_per_cm3": 2.5e+20, "conduction_bottom_at": "zone-boundary point k = (0, 0.5, 0.5)", "distance_to_the_next_conduction_band_eV": 0.46, "hole_mass_mₑ": 2.9, "hole_masses_by_direction_mₑ": {"at 4° from [1−10]": 1.2, "at 18° from [111]": 8.2, "at 19° from the normal to the ab plane": 9.9}, "hole_density_of_states_mass_mₑ": 5.4, "effective_density_of_valence_states_at_300_K_per_cm3": 3.2e+20, "valence_top_at": "zone-boundary point k = (0, 0.5, 0.5)", "distance_to_the_next_valence_band_eV": 0.01}, "ground_state": {"method": "r²SCAN+rVV10", "program": "dft", "energy_above_hull_meV_per_atom": 342, "magnetic_order": "none"}, "run_times": {"this_property": ["r²SCAN+rVV10 single point with band energies, 5 runs (38 atoms, 24 k-points): from 12 s (bands at 71 k-points) to 30 s (bands at 320 k-points) on 16 vCPUs (AMD EPYC), summing to 1.9 min.", "BoltzTraP2, band interpolation and Boltzmann transport (38 atoms, 6 bands, 594 irreducible k-points): 6 s on 4 vCPUs (AMD EPYC).", "Together these used 30 vCPU-minutes."]}}